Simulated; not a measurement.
{"formula": "CsTlNpSe3", "space_group": "P2_1/m", "property": "Bader charges", "method": {"name": "r²SCAN+rVV10, with Bader's analysis of the density", "program": "our DFT code", "known_error": "In our tests on over 100 crystals, our DFT code's and VASP's mean charges of an element differed by 0.01 e in the median, and by about 0.3 e at most, in perchlorates, where our DFT code's match a calculation with all the electrons."}, "notes": ["Sites are numbered by element in the order of the structure's list, and are given only where an element's atoms differ by 0.05 e or more.", "A Bader charge is not an oxidation state: in a salt it's usually smaller, and in an alloy it also counts how the atoms share the space.", "Our own script averages the atoms' charges, and gives any maximum of the density on a bond between two like atoms of a non-metal or metalloid to those atoms.", "The values leave out spin–orbit coupling.", "The remaining notes are on the crystal's structure and ground state.", "A partly filled 5f shell has several states in r²SCAN, and a calculation can end in one that is up to 0.1 eV per atom above the lowest, with another gap and another ranking of the magnetic orders.", "The ground state's moments on neptunium are the spins alone, without the orbital moments that spin–orbit coupling brings. The real moments on neptunium, and their order, may be quite different, or they may vanish.", "r²SCAN puts the filled 5f levels of neptunium too high and the empty ones too low, so the real gap may be much wider than r²SCAN's.", "r²SCAN+rVV10 can choose the wrong magnetic order, or give one to a crystal that really has none."], "caution": "The crystal's structure or ground state is in some doubt; see the notes after the results.", "values": {"mean_charges_e": {"Cs": 0.78, "Tl": 0.48, "Np": 1.9, "Se": -1.05}, "charges_of_unlike_sites_e": {"Se1": -1.0, "Se2": -1.02, "Se3": -1.14}, "mean_basin_volumes_Å3": {"Cs": 38.2, "Tl": 32.4, "Np": 20.8, "Se": 35.6}}, "structure": {"cell": {"a": 8.942, "b": 4.282, "c": 10.433, "beta": 97.1}, "sites": [["Cs", "2e", 0.0899, 0.25, 0.1854], ["Tl", "2e", 0.752, 0.25, 0.5054], ["Np", "2e", 0.4134, 0.25, 0.8276], ["Se", "2e", 0.1489, 0.25, 0.6701], ["Se", "2e", 0.4758, 0.25, 0.3107], ["Se", "2e", 0.6859, 0.25, 0.0121]], "relaxed_in": "r²SCAN+rVV10", "starting_structure": "a calculated one from the Alexandria database"}, "ground_state": {"method": "r²SCAN+rVV10", "program": "our DFT code", "energy_above_hull_meV_per_atom": 0, "magnetic_order": "antiferromagnetic", "kind_of_order_is_decided_in_this_method": false}, "notes_on_the_results": {"notes": ["The remaining notes are on the crystal's structure and ground state.", "The magnetic order is undecided, since the lowest states are too close to rank with confidence.", "The gap depends on the order: in r²SCAN+rVV10 and on the same k-points, another state, with a net moment of 0.8 μB per formula unit, has a gap that is 0.08 eV narrower."]}, "run_times": {"this_property": ["Our DFT code, r²SCAN+rVV10 single point with Bader charges (24 atoms, 64 k-points, spin-polarised): 10 min on 16 vCPUs (Intel Xeon)."]}}